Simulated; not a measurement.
{"formula": "TiTa3N4", "space_group": "Pm-3m", "property": "barrier to an atom's migration", "of": {"atom": "N", "mechanism": "vacancy", "path": "the easiest"}, "method": {"name": "a search for hops in the learned potential PET-MAD, which gave no path to be calculated in r²SCAN", "program": "UPET 0.3.1 and ASE 3.30", "known_error": "Nonmetals' vacancies in metals weren't tested against measurements, but plain r²SCAN missed 15 measured barriers of other vacancies by 0.12 eV on average."}, "notes": ["Within one search, any second potential only recalculates the energies, with no atom moved, and its figures aren't given here.", "The values leave out spin–orbit coupling."], "structure": {"cell": {"a": 4.361}, "sites": [["Ti", "1a", 0, 0, 0], ["Ta", "3c", 0, 0.5, 0.5], ["N", "1b", 0.5, 0.5, 0.5], ["N", "3d", 0.5, 0, 0]], "relaxed_in": "r²SCAN", "starting_structure": "an ordered model of a disordered alloy, made by putting other elements into a structure from the Materials Project or the Crystallography Open Database and relaxing it with the learned potential PET-OMat"}, "values": {"barrier_eV": null}, "ground_state": {"method": "r²SCAN", "program": "dft", "energy_above_hull_meV_per_atom": 265, "magnetic_order": "none"}, "notes_on_the_results": {"notes": ["No barrier is given, since the perfect crystal is unstable in the learned potential PET-MAD: relaxed from small random shifts, its atoms end up to 0.2 Å from their sites, and its energy falls by 55 meV per atom, which is too far for the search to follow hops between those sites. That rests on structures that the potential relaxed and DFT didn't."]}, "run_times": {"this_property": ["The learned potential PET-MAD, relaxations and nudged elastic bands for a vacancy's hops, unfinished (63 atoms): 18 s on 16 vCPUs (AMD EPYC)."]}}